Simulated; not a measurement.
{"formula": "Gd3TaO7", "space_group": "C222_1", "property": "orbital make-up of the electronic states", "method": {"name": "r²SCAN, with Löwdin's projections of the states", "program": "our DFT code", "known_error": "In our tests on 61 crystals, our DFT code and VASP agreed within 0.05 eV on a centre and 1 point on a share nine times in ten, but another choice of orbitals often changes a share by 10 to 60% of itself, and typically moves a centre by 0.1 eV, or by 0.3 for an early metal's d and 0.7 for a metal's p."}, "notes": ["Our DFT code projects the states on free atoms' orbitals, made orthogonal by Löwdin's method, and our own script averages over energy, so counts and shares are approximate.", "A shell's centre is the mean energy of the middle 80% of its filled states, over all its element's atoms, and its marks are the means around their 10% and 90% points. Its count includes its share of the bonds, so a formally empty shell has one too.", "What a shell has below the lowest energy that is counted, as in the 2s bands of N, O and F, is left out, so its count can be short.", "r²SCAN puts Gd's filled 4f states about 3 eV too high, and its empty ones too low.", "Energies are from the valence-band top, and states are counted down to −12 eV. A shell may have gaps between its marks, so its centre is a mean and needn't be a level. Weight in a distant band can pull a mark far out, and the centre too.", "The shares of the highest filled and the lowest empty state are means over any states that are degenerate with them. Those within 0.3 eV can differ, since a flatter band nearby can outweigh that state.", "The rest of the states lies in shells that aren't named, such as most elements' outer s, or in no orbital, as between the atoms. Most metals' empty p shells aren't projected on, so their neighbours' counts and shares take in part of that weight.", "The d shell of Gd is wide enough to take in part of the neighbours' states, so its weight in the filled states can be too high.", "These states are calculated without spin–orbit coupling, which would split Gd 4f and Ta 5d.", "The remaining notes are on the crystal's structure and ground state.", "In a wide-gap oxide of Ti, V, Nb, Ta, Mo or W, the gap in r²SCAN is typically 0 to 15% below the measured edge of absorption, by our tests.", "r²SCAN can choose the wrong magnetic order, or give one to a crystal that really has none."], "caution": "The crystal's structure or ground state is in some doubt; see the notes after the results.", "structure": {"cell": {"a": 7.589, "b": 10.627, "c": 7.524}, "sites": [["Gd", "4a", 0.0319, 0, 0], ["Gd", "8c", 0.233, 0.2678, 0.758], ["Ta", "4a", 0.5018, 0, 0], ["O", "4b", 0, 0.1288, 0.25], ["O", "4b", 0, 0.563, 0.25], ["O", "4b", 0, 0.8614, 0.25], ["O", "8c", 0.1783, 0.3727, 0.0414], ["O", "8c", 0.2027, 0.3781, 0.4759]], "relaxed_in": "r²SCAN", "starting_structure": "a calculated one from the Alexandria database"}, "values": {"filled_shells": {"Gd 5d": {"electrons_per_atom": 1.1, "centre_eV": -2.52, "lower_mark_eV": -4.1, "upper_mark_eV": -1.0}, "Gd 4f": {"electrons_per_atom": 7.1, "centre_eV": -2.29, "lower_mark_eV": -2.8, "upper_mark_eV": -1.5}, "Ta 5d": {"electrons_per_atom": 2.3, "centre_eV": -3.99, "lower_mark_eV": -5.2, "upper_mark_eV": -2.1}, "O 2p": {"electrons_per_atom": 4.9, "centre_eV": -2.16, "lower_mark_eV": -4.2, "upper_mark_eV": -0.6}}, "shares_within_0.3_eV_of_the_valence_band_top_percent": {"O 2p": 83, "Gd 4f": 11, "Gd 5d": 3, "the rest": 3}, "shares_within_0.3_eV_of_the_conduction_band_bottom_percent": {"Ta 5d": 66, "O 2p": 12, "Gd 4f": 12, "Gd 5d": 8, "the rest": 3}, "shares_of_the_highest_filled_state_percent": {"O 2p": 87, "Gd 4f": 10, "Gd 5d": 1, "the rest": 2}, "shares_of_the_lowest_empty_state_percent": {"Ta 5d": 75, "O 2p": 10, "Gd 5d": 7, "Gd 4f": 6, "the rest": 1}}, "ground_state": {"method": "r²SCAN", "program": "our DFT code", "energy_above_hull_meV_per_atom": 0, "magnetic_order": "antiferromagnetic", "kind_of_order_is_decided_in_this_method": false}, "notes_on_the_results": {"notes": ["The remaining notes are on the crystal's structure and ground state.", "The magnetic order is undecided, since the lowest states are too close to rank with confidence.", "The gap depends on the order: in r²SCAN and on the same k-points, another state, with a net moment of 7.0 μB per formula unit, has a gap that is 0.19 eV narrower."]}, "run_times": {"this_property": ["Our DFT code, r²SCAN single point with density of states (22 atoms, 4×4×4 k-mesh, 648-point k-mesh for the density of states, spin-polarised): 3.5 min on 16 vCPUs (AMD EPYC)."]}}